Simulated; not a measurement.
{"formula": "AuTeI", "space_group": "P2_1/c", "property": "relaxed structure and ground state", "method": {"name": "revPBE", "program": "dft", "in_general": "The crystal is relaxed with density functional theory in a plane-wave PAW code, using revPBE, a GGA functional, with spin. DFT starts from a learned potential's guess (PET-MAD or PET-OMat) where that lies near the starting structure, and from the starting structure too where the guess goes far. A few collinear magnetic orders are tried wherever a moment survives, and the relaxation keeps the starting symmetry unless such an order lowers it. All this is at 0 K, for perfectly ordered crystals, without zero-point energy, spin–orbit coupling, a Hubbard U or long-range dispersion forces.", "caveats": ["Spin–orbit coupling, which is left out, may narrow this gap. In our tests on 207 iodides, pooled over methods from PBE and r²SCAN to hybrids and G₀W₀, it took 0.2 eV off the gap in the median, and up to 0.5."]}, "caution": "Some of these results are doubtful; see the notes after them.", "values": {"volume_Å3_per_atom": 51.24, "density_g_per_cm3": 4.88, "formation_energy_eV_per_atom": -0.17, "band_gap_eV": 1.18, "least_direct_gap_eV": 1.2, "magnetic_order": "none"}, "structure": {"cell": {"a": 10.249, "b": 8, "c": 7.503, "beta": 91.82}, "sites": [["Au", "4e", 0.0348, 0.1304, 0.2571], ["Te", "4e", 0.1076, 0.6451, 0.9493], ["I", "4e", 0.2374, 0.0542, 0.0432]], "relaxed_in": "revPBE", "starting_structure": "a measured one from the Crystallography Open Database", "before_relaxation": {"space_group": "P2_1/c", "cell": {"a": 7.313, "b": 7.624, "c": 7.255, "beta": 106.26}, "sites": [["Au", "4e", 0.0346, 0.1395, 0.263], ["Te", "4e", 0.172, 0.6301, 0.991], ["I", "4e", 0.3242, 0.0857, 0.1108]]}}, "measured": ["The calculation began from the structure of COD 1510182 (Fenner and Mootz, Journal of Solid State Chemistry, 1978, doi:10.1016/0022-4596(78)90028-2)."], "notes_on_the_results": {"notes": ["Relaxed AuTeI: space group P2_1/c, 12 atoms in the primitive cell, 51.24 Å³ per atom, 4.88 g/cm³", "Neighbours: Au has 3 Te (1 at 2.68, 1 at 2.72 and 1 at 2.76 Å) and 1 I at 2.73 Å [AuTe₃I square, angles 75 to 102°]. Te has 3 Au (1 at 2.68, 1 at 2.72 and 1 at 2.76 Å). I has 1 Au at 2.73 Å.", "The strongest bonds, judged by their lengths, form layers, and the shortest contact between those is I–I at 5.51 Å.", "DFT ends in this structure both from the starting structure and from a learned potential's guess.", "Formation energy: −0.170 eV per atom, from fcc Au (space group Fm-3m), trigonal Te (space group P3_121) and solid I₂ (space group Cmce).", "Magnetism: no moments survive from a start with parallel spins.", "Band gap (revPBE): 1.18 eV, indirect, from a point near k = (0.42, 0.31, 0.31) to a point near k = (0.02, 0.4, 0.01). The least direct gap is 1.20 eV, at a point near k = (0.03, 0.42, 0). Spin–orbit coupling, which is left out, may narrow this gap. In our tests on 207 iodides, pooled over methods from PBE and r²SCAN to hybrids and G₀W₀, it took 0.2 eV off the gap in the median, and up to 0.5. Here k is in the reciprocal axes of the conventional cell."], "on_the_method": {"caveats": ["Its layers, chains or molecules are all but unbound in this functional, so its volume probably depends on where the relaxation stopped."]}}, "run_times": {"this_calculation": ["revPBE single point, 2 runs (12 atoms, spin-polarised): 11 s (3×3×3 k-mesh) and 12 s (30 k-points) on 4 vCPUs (AMD EPYC).", "revPBE relaxation, 6 runs (12 atoms): from 9 s (12 k-points, 2 steps) to 1.8 min (3×3×3 k-mesh, 23 steps) on 4 vCPUs, summing to 4.7 min.", "revPBE relaxation (12 atoms, 72 k-points, 2 steps): 9 s on 16 vCPUs (Intel Xeon).", "revPBE single point with band energies, 3 runs (12 atoms, 18 k-points): from 11 s (bands at 55 k-points) to 21 s (bands at 75 k-points) on 16 vCPUs (Intel Xeon), summing to 43 s.", "revPBE single point with band energies, 2 runs (12 atoms, 18 k-points): 36 s (bands at 15 k-points) and 1.9 min (bands at 45 k-points) on 4 vCPUs (Intel Xeon).", "Together these used 44 vCPU-minutes."]}}